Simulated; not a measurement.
{"formula": "La2MgNi2", "space_group": "Immm", "property": "plasma frequency and Fermi velocity", "method": {"name": "r²SCAN", "program": "The DFT code and BoltzTraP2 26.3.1", "known_error": "In our tests on 28 metals, its plasma frequencies missed the measured ones by 13% in the median and were mostly too high, most of all in the magnets Fe and FeSn, at 1.7 and 2.6 times the measured."}, "notes": ["BoltzTraP2 interpolated the bands from 2158 irreducible k-points. The sums over the Fermi surface are at 300 K, without spin–orbit coupling. The plasma frequency is Drude's, unscreened. All electrons are taken to have one mean free path λ, which isn't calculated. Correlations that make electrons heavier are left out.", "These are the figures of the magnetic order that is given, and can change much with that order."], "caution": "The crystal's structure or ground state is in some doubt; see the notes after the results.", "structure": {"cell": {"a": 4.466, "b": 5.906, "c": 8.468}, "sites": [["La", "4i", 0, 0, 0.2936], ["Mg", "2b", 0, 0.5, 0.5], ["Ni", "4g", 0, 0.2908, 0]], "relaxed_in": "r²SCAN", "starting_structure": "a calculated one from the Alexandria database"}, "values": {"plasma_frequency_eV": 3.17, "rms_fermi_velocity_1e5_m_per_s": 3.16, "resistivity_times_mean_free_path_1e-16_ohm_m2": 17.0, "lowest_plasma_frequency_eV": 2.77, "highest_plasma_frequency_eV": 3.5, "resistivity_times_mean_free_path_along_best_axis_1e-16_ohm_m2": 14.8, "resistivity_times_mean_free_path_along_worst_axis_1e-16_ohm_m2": 20.9, "spin_polarisation_of_current_percent": 18}, "ground_state": {"method": "r²SCAN", "program": "dft", "energy_above_hull_meV_per_atom": 52, "magnetic_order": "ferromagnetic", "kind_of_order_is_decided_in_this_method": false}, "notes_on_the_results": {"notes": ["The plasma frequency is 3.50 eV along a, 3.20 along b and 2.77 along c, with a root mean square of 3.17.", "The resistivity times λ is 14.8 × 10⁻¹⁶ Ω m² along a, 16.5 along b and 20.9 along c, with a harmonic mean of 17.0.", "The mean plasma frequency is 2.43 eV for the majority spin and 2.03 eV for the minority spin, which add in squares. In these sums the two spins have 0.44 and 0.42 states per eV and atom, with root-mean-square velocities of 3.39 and 2.89 × 10⁵ m/s. With one relaxation time, the current's spin polarisation is 18%, in favour of the majority spin.", "The remaining notes are on the crystal's structure and ground state.", "The crystal lies 52 meV per atom above another structure of this formula, one from the Materials Project in space group P4/mbm.", "The magnetic order is undecided, since the lowest states are too close to rank with confidence. DFT often gives a metal weak moments that the real one lacks, so this one's may not be real."]}, "run_times": {"this_property": ["r²SCAN single point with band energies, 9 runs (5 atoms, 864 k-points, spin-polarised): from 17 s (bands at 298 k-points) to 51 s (bands at 719 k-points) on 16 vCPUs (Intel Xeon), summing to 4.8 min.", "BoltzTraP2, band interpolation and Boltzmann transport, 4 runs (5 atoms, 9 bands): from 5 s (136 irreducible k-points) to 25 s (2,158 irreducible k-points) on 4 vCPUs (Intel Xeon), summing to 44 s.", "Together these used 81 vCPU-minutes."]}}